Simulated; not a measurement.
{"formula": "NiPd2Al3", "space_group": "P4/mmm", "property": "Bader charges", "method": {"name": "r²SCAN, with Bader's analysis of the density", "program": "our DFT code", "known_error": "In our tests on over 100 crystals, our DFT code's and VASP's mean charges of an element differed by 0.01 e in the median, and by about 0.3 e at most, in perchlorates, where our DFT code's match a calculation with all the electrons."}, "notes": ["Sites are numbered by element in the order of the structure's list, and are given only where an element's atoms differ by 0.05 e or more.", "A Bader charge is not an oxidation state: in a salt it's usually smaller, and in an alloy it also counts how the atoms share the space.", "Our own script averages the atoms' charges, and gives any maximum of the density on a bond between two like atoms of a non-metal or metalloid to those atoms.", "Electrons between the atoms, as in an electride, count as an atom's unless the density has a maximum there."], "values": {"mean_charges_e": {"Ni": -1.79, "Pd": -1.8, "Al": 1.8}, "charges_of_unlike_sites_e": {"Al1": 1.84, "Al2": 1.78}, "mean_basin_volumes_Å3": {"Ni": 18.1, "Pd": 21.4, "Al": 6.5}}, "structure": {"cell": {"a": 2.972, "c": 9.102}, "sites": [["Ni", "1a", 0, 0, 0], ["Pd", "2g", 0, 0, 0.3259], ["Al", "1d", 0.5, 0.5, 0.5], ["Al", "2h", 0.5, 0.5, 0.151]], "relaxed_in": "r²SCAN", "starting_structure": "a calculated one from the Alexandria database"}, "ground_state": {"method": "r²SCAN", "program": "our DFT code", "energy_above_hull_meV_per_atom": 34, "magnetic_order": "none"}, "run_times": {"this_property": ["Our DFT code, r²SCAN single point with Bader charges (6 atoms, 1,152 k-points): 19 s on 4 vCPUs (AMD EPYC)."]}}